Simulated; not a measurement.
{"formula": "Mg2In3Bi4", "space_group": "C2/m", "property": "Bader charges", "method": {"name": "r²SCAN+rVV10, with Bader's analysis of the density", "program": "our DFT code", "known_error": "In our tests on over 100 crystals, our DFT code's and VASP's mean charges of an element differed by 0.01 e in the median, and by about 0.3 e at most, in perchlorates, where our DFT code's match a calculation with all the electrons."}, "notes": ["Sites are numbered by element in the order of the structure's list, and are given only where an element's atoms differ by 0.05 e or more.", "A Bader charge is not an oxidation state: in a salt it's usually smaller, and in an alloy it also counts how the atoms share the space.", "Our own script averages the atoms' charges, and gives any maximum of the density on a bond between two like atoms of a non-metal or metalloid to those atoms.", "Electrons between the atoms, as in an electride, count as an atom's unless the density has a maximum there.", "The values leave out spin–orbit coupling."], "values": {"mean_charges_e": {"Mg": 1.42, "In": 0.2, "Bi": -0.86}, "charges_of_unlike_sites_e": {"In1": 0.16, "In2": 0.22, "Bi1": -1.12, "Bi2": -0.59}, "mean_basin_volumes_Å3": {"Mg": 8.8, "In": 27.7, "Bi": 39.5}}, "structure": {"cell": {"a": 17.07, "b": 3.356, "c": 11.149, "beta": 125.92}, "sites": [["Mg", "4i", 0.2904, 0, 0.9228], ["In", "2a", 0, 0, 0], ["In", "4i", 0.3835, 0, 0.4504], ["Bi", "4i", 0.0799, 0, 0.7996], ["Bi", "4i", 0.3275, 0, 0.6994]], "relaxed_in": "r²SCAN+rVV10", "starting_structure": "a calculated one from the Alexandria database"}, "ground_state": {"method": "r²SCAN+rVV10", "program": "our DFT code", "energy_above_hull_meV_per_atom": 127, "magnetic_order": "none"}, "run_times": {"this_property": ["Our DFT code, r²SCAN+rVV10 single point with Bader charges (9 atoms, 375 k-points): 28 s on 16 vCPUs (Intel Xeon)."]}}